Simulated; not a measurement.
{"step": "TiF* → Ti* + F*", "face": "C54-TiSi₂(131)", "about": "Part of a network of reactions for the thermal atomic layer deposition of TiSi2 on itself. The slab was cut from the crystal at rev-vdW-DF2's lattice (a = 4.805, b = 8.267, c = 8.541 Å), and is 7.5 Å thick, with its lowest 50% of atoms held and Si and Ti outermost. In rev-vdW-DF2 its surface energy is 10% above that of the lowest face that was tried, (111), at chemical potentials midway between those of the film's equilibria with its two neighbouring solids. In rev-vdW-DF2's tests of this slab with Cl, CO and an adatom, a finer k-mesh than the energies' moved an energy of adsorption by up to 0.01 eV (0.8%), a wider cell (where the site was the same) by 0.008 eV (0.5%), and more held layers by 0.01 eV (0.7%), where the percentages are of those energies' mean size. By rev-vdW-DF2's static energies this ending would take up more Si even at the film's Si-poor limit, so a lone fragment here binds to a face that would probably be partly covered. The film is taken to be this form of the crystal, though it may grow in another, or be amorphous.", "method": "Plane-wave PAW DFT in our DFT code. rev-vdW-DF2 made the structures and vibrations, from starts that learned potentials proposed, and r²SCAN+rVV10, optB88-vdW and RPBE are single points on those structures. optB88-vdW is close kin to rev-vdW-DF2, so their agreement shows little, and RPBE has no dispersion, so it binds large fragments too weakly. A star marks what is adsorbed. Each fragment is alone in its cell on a clean face, where a film that grows is crowded and rough. Energies are electronic, with no zero-point energy unless they say so. The slab is Ti24Si48, with its lowest 36 atoms held, in a cell of 1.11 nm² by 25 Å, with a dipole correction. Its k-mesh is 2×2 shifted for structures and 3×3 shifted for energies, which are extrapolated from a Gaussian smearing of 0.2 eV. Each energy had a search for lower electronic states. rev-vdW-DF2's also tested for a magnet, and the other methods have spin only where it found one. Wavenumbers are with the slab held still, so by the reduced mass the stretch of a bond to one of its atoms is too low, by up to about half where that atom is much the lighter. Reactants and products are each at their lowest found, and apart, from runs that aren't among those timed here. Atoms count as bonded within 1.22 times the sum of their covalent radii plus 0.1 Å, and hollows of different stacking aren't told apart.", "search": "The learned potential PET-MAD began 18 scans and 40 guesses with the bonds half made, and refined the lowest, which it also tried at 24 other places. Another learned potential climbed from 32 copies of the lowest tops. DFT tried 3 of the lowest paths, and a lower one may exist. Moves between sites and conformers are taken to be faster than the step. One calculator jumped between all these structures, which is the likely cause of any warning on its trajectory's energy.", "known_errors": ["Against 15 barriers of small molecules on Ru, Rh, Ir and NiAl, derived from measurements (three are those of functionals that match molecular beams, one of them RPBE), the mean absolute error was 0.41 eV (46% of the mean size) in rev-vdW-DF2, 0.50 (55%) in r²SCAN+rVV10, 0.35 (39%) in optB88-vdW and 0.16 (18%) in RPBE. On average rev-vdW-DF2 put the 7 from the gas 0.56 eV (77%) too low, the 5 splittings on the surface 0.29 eV (31%) too low and the 3 recombinations 0.28 eV (22%) too high. In rev-vdW-DF2, 29 differences between them of over 0.2 eV (0.87 on average) were 58% off, and 86% had the right sign. So rev-vdW-DF2 missed our pass mark (0.2 eV and 25%, with differences under 50% off and 85% right in sign). RPBE met it. Trends between faces are barely tested. No measured case had a halogen, a precursor or a large ligand, or was on Mo or a silicide.", "In all 26 whole reactions that were checked against tabulated enthalpies (of metal halides, carbonyls and RuO₄), all four methods put the way from the gaseous precursor to the film too far uphill, by a mean 1.6 to 1.9 eV a molecule (47% to 57% of the mean size). Their spread doesn't show this error, and how it's shared among the steps is unknown.", "A random 162 steps were searched again on PET-MAD alone, about three times as hard and from another seed. In rev-vdW-DF2 its top was over 0.1 eV lower (about 14% of a typical barrier) in 24, and that much higher in 11. Only 10 of the lower ones were converged saddles that lead to the products, and those were at most 0.5 eV lower.", "As a test of the program alone, VASP made r²SCAN+rVV10 single points on the same structures for 1099 steps of smaller fragments without spin. Its barriers differed from our DFT code's by a mean 0.004 eV (0.6% of their mean size), and by at most 0.03."], "outcome": "The top is a saddle that was converged on DFT's forces, with a negative curvature along its mode. DFT relaxations from its two sides gave the structures before and after it. Those could stop at 0.05 eV/Å, so either may be a shelf and no true minimum.", "top_above_the_reactants_eV": {"r²SCAN+rVV10": 1.37, "optB88-vdW": 1.22, "RPBE": 1.16}, "reaction_energy_eV": {"rev-vdW-DF2": 0.51, "r²SCAN+rVV10": 0.65, "optB88-vdW": 0.52, "RPBE": 0.49, "range": "0.16 eV, 29% of their mean size (0.14 eV without RPBE)", "signs": "agree"}, "rates": {"about": "By transition-state theory, at kT/h over the highest in free energy of the top and the two sides, with no tunnelling, diffusion or count of equivalent paths. Where two fragments meet, a constant is per site, and is to be multiplied by both coverages. The adsorbate's atoms vibrate harmonically on a rigid slab, with imaginary modes and those under 50 cm⁻¹ raised to that, which understates the entropy of what is loosely bound.", "°C": [200, 300, 400], "forward": {"rev-vdW-DF2_zero_point_change_to_the_top_eV": -0.02, "rev-vdW-DF2_prefactor_over_the_top_at_300_°C_per_s": "9.8e+12", "log10_rate_constant_per_s": {"rev-vdW-DF2": [-0.1, 2.2, 3.9], "r²SCAN+rVV10": [-1.5, 1.1, 2.9], "optB88-vdW": [0.2, 2.4, 4.0], "RPBE": [0.8, 2.9, 4.5], "range": [2.3, 1.8, 1.6], "range_without_RPBE": [1.7, 1.3, 1.1]}}, "backward": {"rev-vdW-DF2_zero_point_change_to_the_top_eV": -0.02, "rev-vdW-DF2_prefactor_over_the_top_at_300_°C_per_s": "5.4e+12", "log10_rate_constant_per_s": {"rev-vdW-DF2": [5.1, 6.5, 7.4], "r²SCAN+rVV10": [5.1, 6.5, 7.4], "optB88-vdW": [5.5, 6.8, 7.7], "RPBE": [5.7, 7.0, 7.9], "range": [0.6, 0.5, 0.5], "range_without_RPBE": [0.4, 0.3, 0.3]}}}, "in_rev-vdW-DF2": {"apart": {"TiF*": "Ti to 3 Si and 2 Ti; F to 1 Ti", "Ti*": "Ti to 4 Si and 1 Ti", "F*": "F to 1 Ti"}, "along_the_path": {"before": {"eV_against_the_top_on_the_structures_mesh": -1.15, "parting_Ti1–F2_Å": 1.97, "bonded": "Ti to 3 Si and 2 Ti; F to 1 Ti"}, "top": {"eV_against_the_top_on_the_structures_mesh": 0.0, "parting_Ti1–F2_Å": 3.61, "bonded": "Ti to 4 Si and 1 Ti; F to 1 Ti"}, "after": {"eV_against_the_top_on_the_structures_mesh": -0.62, "parting_Ti1–F2_Å": 4.72, "bonded": "Ti to 4 Si and 1 Ti; F to 1 Ti"}}, "at_the_top": {"bonds_to_the_slab_Å": {"Ti1–Si(s)": [2.39, 2.6, 2.86, 3.05], "Ti1–Ti(s)": [2.71], "F2–Ti(s)": [1.81]}, "bader_charge_e": 0.19, "bader_charges_e": {"Ti1": 0.87, "F2": -0.68}, "work_function_eV": {"clean": 4.38, "with_it": 4.28}, "d_band_centre_of_the_bonded_atoms_when_clean_eV": 0.95, "moment_of_the_cell_μB": 1.16, "largest_move_of_a_slab_atom_Å": 0.34, "wavenumbers_cm-1": "16i 99 118 140 252 535", "structure_Å": "Ti1 0.00 0.00 1.39; F2 3.40 1.06 2.00; Si(s) 2.00 -0.93 -0.43; Si(s) -0.77 0.11 -0.86; Si(s) -2.57 -1.18 0.25; Si(s) 0.82 2.03 0.00; Ti(s) -0.08 -2.26 -0.10; Ti(s) 3.54 1.01 0.19"}}, "run_times": ["a search for a fragment's poses with the learned potential PET-MAD (74 atoms): 79 s on 16 vCPUs (Intel Xeon).", "a search for a step's saddles with the learned potential PET-MAD (74 atoms): 520 s on 16 vCPUs (AMD EPYC).", "rev-vdW-DF2 search for a saddle and its ends in our DFT code, with the learned potential PET-MAD choosing the steps, 2 runs (74 atoms): 272 to 1,045 s each on 16 vCPUs (AMD EPYC).", "rev-vdW-DF2 relaxation of a slab in our DFT code (72 atoms): 31 s on 16 vCPUs (AMD EPYC).", "rev-vdW-DF2 single point on a slab in our DFT code, with a search for lower electronic states, 3 runs (72 to 74 atoms): 14 to 344 s each on 16 vCPUs (AMD EPYC, Intel Xeon).", "r²SCAN+rVV10 single point on a slab in our DFT code, with a search for lower electronic states, 2 runs (72 to 74 atoms): 104 to 295 s each on 16 vCPUs (AMD EPYC).", "optB88-vdW single point on a slab in our DFT code, with a search for lower electronic states, 2 runs (72 to 74 atoms): 31 to 216 s each on 16 vCPUs (AMD EPYC).", "RPBE single point on a slab in our DFT code, with a search for lower electronic states, 2 runs (72 to 74 atoms): 40 to 113 s each on 16 vCPUs (AMD EPYC, Intel Xeon).", "searches for saddles and their ends with a learned potential, and not DFT (74 atoms): 5 s on one shared H100.", "rev-vdW-DF2 force constants of an adsorbate by finite differences in our DFT code (74 atoms): 255 s on 16 vCPUs (AMD EPYC)."]}